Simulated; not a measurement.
{"formula": "Ca3Au3Ga2", "space_group": "Cmcm", "property": "Bader charges", "method": {"name": "r²SCAN, with Bader's analysis of the density", "program": "our DFT code", "known_error": "In our tests on over 100 crystals, our DFT code's and VASP's mean charges of an element differed by 0.01 e in the median, and by about 0.3 e at most, in perchlorates, where our DFT code's match a calculation with all the electrons."}, "notes": ["Sites are numbered by element in the order of the structure's list, and are given only where an element's atoms differ by 0.05 e or more.", "A Bader charge is not an oxidation state: in a salt it's usually smaller, and in an alloy it also counts how the atoms share the space.", "Our own script averages the atoms' charges, and gives any maximum of the density on a bond between two like atoms of a non-metal or metalloid to those atoms.", "Electrons between the atoms, as in an electride, count as an atom's unless the density has a maximum there.", "The values leave out spin–orbit coupling."], "structure": {"cell": {"a": 4.521, "b": 10.759, "c": 14.893}, "sites": [["Ca", "4c", 0, 0.1211, 0.25], ["Ca", "8f", 0, 0.4126, 0.1042], ["Au", "4c", 0, 0.8257, 0.25], ["Au", "8f", 0, 0.119, 0.0447], ["Ga", "8f", 0, 0.2901, 0.5964]], "relaxed_in": "r²SCAN", "starting_structure": "a calculated one from the Alexandria database"}, "values": {"mean_charges_e": {"Ca": 1.41, "Au": -1.41, "Ga": 0.0}, "charges_of_unlike_sites_e": {"Au1": -1.69, "Au2": -1.27}, "mean_basin_volumes_Å3": {"Ca": 14.6, "Au": 32.5, "Ga": 19.9}}, "ground_state": {"method": "r²SCAN", "program": "our DFT code", "energy_above_hull_meV_per_atom": 39, "magnetic_order": "none"}, "run_times": {"this_property": ["Our DFT code, r²SCAN single point with Bader charges (16 atoms, 288 k-points): 25 s on 16 vCPUs (AMD EPYC)."]}}